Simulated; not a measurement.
{"formula": "Sr6Ca2MnFe7O24", "space_group": "Cmm2", "property": "electric field gradients and quadrupole couplings", "method": {"name": "r²SCAN+U (U = 1.7 eV on Mn and 2.5 eV on Fe)", "program": "dft", "known_error": "In our tests on 74 crystals, none a known magnet or with a U, 83 quadrupole couplings lay typically 10% from the measured ones, but small ones can be far off, and in four salts with nearly degenerate d orbitals Fe's Mössbauer splittings were mostly 1.6 to 3 times too large."}, "notes": ["The gradients are for atoms at rest. Vzz is the tensor's principal value of largest size. A coupling is the size of eQVzz/h, for the isotope's tabulated quadrupole moment Q (Stone, IAEA, INDC(NDS)-0833, 2021). A site's number counts its element's sites in the structure's order.", "The gradients are those of the magnetic state, whose order, uneven filling of the orbitals or slight distortion can give a site a gradient or an asymmetry that the structure's symmetry forbids. Where it makes a site's atoms differ, the largest is given. An NQR line leaves out the hyperfine field of that order, which would split it.", "The remaining notes are on the crystal's structure and ground state.", "r²SCAN+U can choose the wrong magnetic order, or give one to a crystal that really has none."], "caution": "Some of these results are doubtful; see the notes after them.", "structure": {"cell": {"a": 10.83, "b": 10.828, "c": 7.656}, "sites": [["Sr", "4d", 0.2493, 0, 0.0003], ["Sr", "4d", 0.2495, 0, 0.4991], ["Sr", "4e", 0, 0.2495, 0], ["Ca", "4e", 0, 0.2474, 0.4975], ["Mn", "2a", 0, 0, 0.251], ["Fe", "2a", 0, 0, 0.7482], ["Fe", "2b", 0, 0.5, 0.2514], ["Fe", "2b", 0, 0.5, 0.7479], ["Fe", "4c", 0.25, 0.25, 0.251], ["Fe", "4c", 0.25, 0.25, 0.7479], ["O", "2a", 0, 0, 0.0007], ["O", "2a", 0, 0, 0.4988], ["O", "2b", 0, 0.5, 0.0004], ["O", "2b", 0, 0.5, 0.4991], ["O", "4c", 0.25, 0.25, 0.502], ["O", "4c", 0.25, 0.25, 0.9972], ["O", "8f", 0.1235, 0.1256, 0.2535], ["O", "8f", 0.1233, 0.3751, 0.2529], ["O", "8f", 0.125, 0.127, 0.7463], ["O", "8f", 0.1244, 0.3739, 0.7466]], "relaxed_in": "r²SCAN+U (U = 1.7 eV on Mn and 2.5 eV on Fe)", "starting_structure": "a calculated one from the Materials Project"}, "values": {"sites": {"Sr1": {"Vzz_1e21_V_per_m2": 0.67, "asymmetry": 0.29, "isotope": "87Sr", "quadrupole_coupling_size_MHz": 4.91, "highest_NQR_line_MHz": 0.813}, "Sr2": {"Vzz_1e21_V_per_m2": 0.37, "asymmetry": 0.63, "isotope": "87Sr", "quadrupole_coupling_size_MHz": 2.71, "highest_NQR_line_MHz": 0.436}, "Sr3": {"Vzz_1e21_V_per_m2": -0.37, "asymmetry": 0.49, "isotope": "87Sr", "quadrupole_coupling_size_MHz": 2.72, "highest_NQR_line_MHz": 0.444}, "Ca": {"Vzz_1e21_V_per_m2": -0.27, "asymmetry": 0.27, "isotope": "43Ca", "quadrupole_coupling_size_MHz": 0.262, "highest_NQR_line_MHz": 0.056}, "Mn": {"Vzz_1e21_V_per_m2": 0.13, "asymmetry": 0.61, "Vzz_axis": "along a", "isotope": "55Mn", "quadrupole_coupling_size_MHz": 1.05, "highest_NQR_line_MHz": 0.297}, "Fe1": {"Vzz_1e21_V_per_m2": -1.32, "asymmetry": 0.15}, "Fe2": {"Vzz_1e21_V_per_m2": null}, "Fe3": {"Vzz_1e21_V_per_m2": null}, "Fe4": {"Vzz_1e21_V_per_m2": -1.53, "asymmetry": 0.26}, "Fe5": {"Vzz_1e21_V_per_m2": null}, "O1": {"Vzz_1e21_V_per_m2": 11.5, "asymmetry": 0.02, "isotope": "17O", "quadrupole_coupling_size_MHz": 7.13, "highest_NQR_line_MHz": 2.14}, "O2": {"Vzz_1e21_V_per_m2": 11.5, "asymmetry": 0.1, "isotope": "17O", "quadrupole_coupling_size_MHz": 7.15, "highest_NQR_line_MHz": 2.14}, "O3": {"Vzz_1e21_V_per_m2": 13.0, "asymmetry": 0.01, "isotope": "17O", "quadrupole_coupling_size_MHz": 8.02, "highest_NQR_line_MHz": 2.41}, "O4": {"Vzz_1e21_V_per_m2": 13.3, "asymmetry": 0.07, "isotope": "17O", "quadrupole_coupling_size_MHz": 8.21, "highest_NQR_line_MHz": 2.46}, "O5": {"Vzz_1e21_V_per_m2": 13.1, "asymmetry": 0.08, "isotope": "17O", "quadrupole_coupling_size_MHz": 8.1, "highest_NQR_line_MHz": 2.43}, "O6": {"Vzz_1e21_V_per_m2": 12.7, "asymmetry": 0.04, "isotope": "17O", "quadrupole_coupling_size_MHz": 7.88, "highest_NQR_line_MHz": 2.36}, "O7": {"Vzz_1e21_V_per_m2": 11.5, "asymmetry": 0.06, "isotope": "17O", "quadrupole_coupling_size_MHz": 7.12, "highest_NQR_line_MHz": 2.13}, "O8": {"Vzz_1e21_V_per_m2": 12.8, "asymmetry": 0.06, "isotope": "17O", "quadrupole_coupling_size_MHz": 7.9, "highest_NQR_line_MHz": 2.37}, "O9": {"Vzz_1e21_V_per_m2": 12.7, "asymmetry": 0.06, "isotope": "17O", "quadrupole_coupling_size_MHz": 7.87, "highest_NQR_line_MHz": 2.36}, "O10": {"Vzz_1e21_V_per_m2": 13.0, "asymmetry": 0.05, "isotope": "17O", "quadrupole_coupling_size_MHz": 8.07, "highest_NQR_line_MHz": 2.42}}}, "ground_state": {"method": "r²SCAN+U", "program": "dft", "energy_above_hull_meV_per_atom": 19, "magnetic_order": "ferromagnetic"}, "notes_on_the_results": {"notes": ["In 10²¹ V/m², Vzz comes out as +0.45 (asymmetry 0.35) at Fe2, +0.16 (asymmetry 0.99) at Fe3 and +0.47 (asymmetry 0.17) at Fe5. That isn't given as a value, since it changes much with the k-points.", "At Mn, a coarser mesh of k-points changes the gradient by 19%.", "By Löwdin's projections, Mn's d orbitals hold 4.99 electrons, and dxy + dx²−y² − (dxz + dyz)/2 − dz² is 0.00, with z along the axis of Vzz. These counts move charge from anions to cations, so they compare only between sites with like neighbours, and to about 0.03 electron. A positive imbalance makes Vzz more positive, but uneven p orbitals, which aren't counted, often outweigh it.", "At Sr1, Sr2, Sr3, Ca, Fe1, Fe4, O1, O2, O3, O4, O5, O6, O7, O8, O9 and O10, a coarser mesh of k-points may change the gradient by up to a quarter, or by 0.04 × 10²¹ V/m² where it is small.", "Where the asymmetry is near 1, Vzz's sign and axis say little.", "The remaining notes are on the crystal's structure and ground state.", "The electrons with a U may settle in several states, and this is the lowest that a search found in this cell.", "The crystal comes out as a metal with its U, which suits insulators: a U favours moments, and an order of charges or orbitals that would open a gap can be missed."]}, "run_times": {"this_property": ["r²SCAN+U single point with electric field gradients, 2 runs (40 atoms, spin-polarised): 2.5 min (128 k-points) and 4.1 min (240 k-points) on 16 vCPUs.", "r²SCAN+U single point (40 atoms, 200 k-points, spin-polarised): 4.1 min on 16 vCPUs (AMD EPYC).", "Together these used 2.9 vCPU-hours."]}}